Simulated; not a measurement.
{"formula": "NiMnSbO6", "space_group": "P-31c", "property": "magnetic ground state among collinear orders", "method": {"name": "r²SCAN+U (U = 2.4 eV on Ni and 1.7 eV on Mn)", "program": "dft", "known_error": "On oxides and halides with a U in our tests, it told rightly whether a magnet has a net moment or is an antiferromagnet in 158 of 184, missed measured ordered moments by 0.3 μB on average, and gave an order to 10 of 11 that really have none. Its competing phases and elements may have used one too. Put on one zero, their energies agreed within 0.13 meV per atom in nine of ten, but about one magnetic run in fifty ended in another state."}, "notes": ["The moments are spins alone, and a site's is that within a sphere whose radius is about 0.4 of its atom's shortest bond.", "The values with spin–orbit coupling rest on a further run, with no atom moved and the spins started along c. All the others leave it out.", "The polarisation is averaged over about 0.1 eV, and is negative since it favours the spin of the negative moments."], "caution": "Some of these results are doubtful; see the notes after them.", "structure": {"cell": {"a": 5.031, "c": 8.563}, "sites": [["Ni", "2b", 0, 0, 0], ["Mn", "2c", "1/3", "2/3", 0.25], ["Sb", "2d", "2/3", "1/3", 0.25], ["O", "12i", 0.0134, 0.3553, 0.1296]], "relaxed_in": "r²SCAN+U (U = 2.4 eV on Ni and 1.7 eV on Mn)", "starting_structure": "a calculated one from the Alexandria database"}, "values": {"magnetic_order": "ferrimagnetic", "kind_of_order_is_decided_in_this_method": true, "net_moment_μB_per_formula_unit": 0.0, "site_moments_μB": {"Ni": 1.79, "Mn": -2.55, "O": 0.18}, "spin_polarisation_at_fermi_level_percent": -100, "whole_band_gap_of_the_insulating_spin_eV": 3.02, "with_spin_orbit": {"sizes_of_spin_moments_μB": {"Ni": 1.79, "Mn": 2.55, "O": 0.18}}, "without_it_on_the_same_k_points": {"sizes_of_spin_moments_μB": {"Ni": 1.79, "Mn": 2.55, "O": 0.18}}, "list_of_orders": [{"order": "the ground state's order (spins opposed in all of the Mn–Ni pairs at 3.61 Å, none of the Ni–Ni pairs at 4.28 Å and none at 5.04 Å)", "energy_meV_per_magnetic_atom": -22}, {"order": "spins opposed in half of the Mn–Ni pairs at 3.61 Å, none of the Ni–Ni pairs at 4.28 Å and none at 5.04 Å", "energy_meV_per_magnetic_atom": -10.5}, {"order": "spins opposed in half of the Mn–Ni pairs at 3.61 Å, all of the Ni–Ni pairs at 4.28 Å and none at 5.04 Å", "energy_meV_per_magnetic_atom": -5.6}, {"order": "parallel spins", "energy_meV_per_magnetic_atom": 0}]}, "ground_state": {"method": "r²SCAN+U", "program": "dft", "energy_above_hull_meV_per_atom": 154}, "notes_on_the_results": {"notes": ["By their coarse meshes of k-points, the list's energies can be several meV off.", "Spins are opposed in all of the Mn–Ni pairs at 3.61 Å and in none of the Ni–Ni pairs at 4.28 Å.", "This is the lowest state found from 15 collinear starts. The list's distances and energies, per Ni or Mn atom, are from rougher runs with fewer k-points, on the structure relaxed from parallel spins. With the two compared states relaxed and with the full k-points, this state lies 25 meV per Ni or Mn atom below parallel spins. The list leaves out further states, from +15.5 up.", "The Mn ions lie on a symmetry axis and, by a rough count from the net moment, may have their d level partly filled, and no run started from a Jahn–Teller distortion that alternates from ion to ion. So r²SCAN+U could have missed a gap that needs such a distortion, or an order of the orbitals or charges.", "The electrons with a U may settle in several states, and this is the lowest that a search found in this cell.", "It is a half-metal, with its gap in the spin of the positive moments.", "The crystal comes out as a metal with its U, which suits insulators: a U favours moments, and an order of charges or orbitals that would open a gap can be missed."]}}